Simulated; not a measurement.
{"formula": "LiLa2NbO6", "space_group": "P2_1/c", "property": "large polarons", "method": {"name": "r²SCAN, by Fröhlich's model and Feynman's solution of it, from the band masses, the Born charges and the vibrations at Γ", "program": "dft", "known_error": "In our tests on six simple semiconductors and halides, the electrons' coupling lay within 20% of the value that follows from measurements in five (listed by Devreese, arXiv:cond-mat/0004497) and was half of it in CuCl (whose measured phonon we took from memory), and holes, edges of d or f bands and compounds of Pb, Bi or Po weren't tested."}, "notes": ["Masses are in electron masses, at the polar phonons' energy from each band edge, and α is the Fröhlich coupling. The model leaves out short-range forces, which can trap a carrier whatever its α.", "Here k is in the reciprocal vectors of the cell that is given.", "The remaining notes are on the crystal's structure and ground state.", "In a wide-gap oxide of Ti, V, Nb, Ta, Mo or W, the gap in r²SCAN is typically 0 to 15% below the measured edge of absorption, by our tests."], "structure": {"cell": {"a": 5.62, "b": 5.776, "c": 9.712, "beta": 125.07}, "sites": [["Li", "2a", 0, 0, 0], ["La", "4e", 0.238, 0.0509, 0.7482], ["Nb", "2d", 0.5, 0, 0.5], ["O", "4e", 0.1677, 0.1901, 0.454], ["O", "4e", 0.2603, 0.7156, 0.4482], ["O", "4e", 0.3531, 0.0311, 0.2596]], "relaxed_in": "r²SCAN", "starting_structure": "a calculated one from the Open Quantum Materials Database"}, "values": {"electron_frohlich_coupling": 4.31, "electron_polaron_binding_meV": 316, "electron_polaron_mass_m_e": 8.9, "hole_frohlich_coupling": null, "hole_polaron_binding_meV": null, "hole_polaron_mass_m_e": null, "mean_longitudinal_polar_phonon_meV": 69}, "ground_state": {"method": "r²SCAN", "program": "dft", "energy_above_hull_meV_per_atom": 5, "magnetic_order": "none"}, "notes_on_the_results": {"notes": ["ε∞ is 4.59 and ε₀ is 33.8, and 1/ε∞ − 1/ε₀, as a mean over directions, is 0.188. The longitudinal polar modes that screen most lie between 47 and 83 meV.", "Electrons, at Γ: the conductivity mass is 2.8, and α uses ⟨√m⟩² = 2.6. Summed over the polar modes, α is 4.31, and with a mean phonon of 69 meV the length √(ħ/2mω) is 4.6 Å. The polaron is bound by 316 meV, and its mass is 8.9. By direction and band, the masses run from about 1.4 to 4.4 or more, so one mass stands for them only roughly. So heavy a carrier, with so short a length, may really be a small polaron, which this model doesn't describe. The band is no ellipsoid, and by a rough estimate its warping could change the polaron's mass by a tenth to a fifth. Another valley at the zone-boundary point k = (0.5, 0, 0), 0.11 eV further from the gap, is left out.", "Holes, at a point near k = (0, 0.47, 0): the conductivity mass is 4.1, and α uses ⟨√m⟩² = 4.9, over 2 bands. Summed over the polar modes, α is 5.93, and with a mean phonon of 69 meV the length √(ħ/2mω) is 3.4 Å. The polaron is bound by 457 meV, and its mass is 52. With the band's anisotropy, the coupling adds to the polaron's mass, to first order, as α = 8.04 would in a round band. The bands' mixing, which is left out, would make the polaron heavier. By direction and band, the masses run from about 1.3 to 33 or more, so one mass stands for them only roughly. The polaron's binding and mass are unsure, since so strongly coupled a carrier may well trap itself and hop, which a large polaron's model doesn't describe. Many carriers would lie further from the edge than the band was followed, so the conductivity mass and the polaron's mass are rough. None of these numbers for the holes counts as a value, since in some directions their band turns back short of the energy at which its mass is fitted, so that the fitted masses jump from one direction to the next, and since in r²SCAN another valley at a point near k = (0.28, 0.43, 0.02), or a flat stretch of the band, lies within 0.05 eV of their edge, and the model leaves that out.", "Each band within 0.12 eV of an edge is calculated out to 0.4 Å⁻¹ from it, and interpolated smoothly between the calculated directions. The conductivity mass is from the carriers' mean squared speed in those bands, by Boltzmann's weights. Their kT is set to two fifths of the phonons' energy, so that a parabolic band's current would be carried at that energy.", "For the coupling and the range of masses, a band is taken as a parabola in each direction, which understates α and the polaron's mass where it flattens further out. Where it doesn't reach the phonons' energy, the parabola is fitted where it comes nearest to that, and is rough. In the coupling, a split-off band counts by its Boltzmann factor at 300 K, or is left out if it's over 0.04 eV away and flat in some direction. A polaron's mass is the conductivity mass times the factor that Feynman's whole solution gives for the ellipsoid that best fits its band."]}, "run_times": {"this_property": ["r²SCAN DFPT Γ-point phonons, permittivity and Born charges with their ground state (20 atoms, 36 k-points, further k-points of its own for the field's response): 45 s on 16 vCPUs (AMD EPYC).", "r²SCAN single point with band energies, 2 runs (20 atoms, 36 k-points): 12 s (bands at 105 k-points) and 14 s (bands at 197 k-points) on 16 vCPUs (AMD EPYC).", "r²SCAN single point with band energies, 7 runs (20 atoms, 36 k-points): from 11 s (bands at 1 k-point) to 18 s (bands at 15 k-points) on 4 vCPUs (AMD EPYC), summing to 1.7 min.", "Together these used 26 vCPU-minutes."]}}